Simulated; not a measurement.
{"formula": "Cs2MgSiS4", "space_group": "Fddd", "property": "orbital make-up of the electronic states", "method": {"name": "r²SCAN+rVV10, with Löwdin's projections of the states", "program": "our DFT code", "known_error": "In our tests on 61 crystals, our DFT code and VASP agreed within 0.05 eV on a centre and 1 point on a share nine times in ten, but another choice of orbitals often changes a share by 10 to 60% of itself, and typically moves a centre by 0.1 eV, or by 0.3 for an early metal's d and 0.7 for a metal's p."}, "notes": ["Our DFT code projects the states on free atoms' orbitals, made orthogonal by Löwdin's method, and our own script averages over energy, so counts and shares are approximate.", "A shell's centre is the mean energy of the middle 80% of its filled states, over all its element's atoms, and its marks are the means around their 10% and 90% points. Its count includes its share of the bonds, so a formally empty shell has one too.", "Energies are from the valence-band top, and states are counted down to −17 eV. A shell may have gaps between its marks, so its centre is a mean and needn't be a level. Weight in a distant band can pull a mark far out, and the centre too.", "The shares of the highest filled and the lowest empty state are means over any states that are degenerate with them. Those within 0.3 eV can differ, since a flatter band nearby can outweigh that state.", "The empty d shell of Cs isn't projected on, so the other atoms' shares take in part of that weight.", "These states are calculated without spin–orbit coupling, which would split Cs 5p.", "The remaining notes are on the crystal's structure and ground state.", "The gap in r²SCAN+rVV10 is typically 20 to 30% too narrow, by our tests."], "caution": "Some of these results are doubtful; see the notes after them.", "values": {"filled_shells": {"Cs 5p": {"electrons_per_atom": 6.0, "centre_eV": -7.76, "lower_mark_eV": -8.0, "upper_mark_eV": -7.6}, "Si 3p": {"electrons_per_atom": 2.3, "centre_eV": null, "lower_mark_eV": null, "upper_mark_eV": -3.1}, "S 3p": {"electrons_per_atom": 5.0, "centre_eV": -1.7, "lower_mark_eV": -4.2, "upper_mark_eV": -0.4}}, "shares_within_0.3_eV_of_the_valence_band_top_percent": {"S 3p": 97, "the rest": 2}, "shares_within_0.3_eV_of_the_conduction_band_bottom_percent": {"S 3p": 19, "Si 3p": 1, "the rest": 80}, "shares_of_the_highest_filled_state_percent": {"S 3p": 98, "the rest": 2}, "shares_of_the_lowest_empty_state_percent": {"S 3p": 5, "the rest": 95}}, "structure": {"origin_choice": 2, "cell": {"a": 5.876, "b": 13.541, "c": 24.576}, "sites": [["Cs", "16g", 0.125, 0.125, 0.3011], ["Mg", "8a", 0.125, 0.125, 0.125], ["Si", "8b", 0.125, 0.125, 0.625], ["S", "32h", 0.0903, 0.2843, 0.8256]], "relaxed_in": "r²SCAN+rVV10", "starting_structure": "a calculated one from the Alexandria database"}, "ground_state": {"method": "r²SCAN+rVV10", "program": "our DFT code", "energy_above_hull_meV_per_atom": 27, "magnetic_order": "none"}, "notes_on_the_results": {"notes": ["Part of Si 3p lies far down, among the s bands, which pull its lower mark down to −11.9 eV, and can pull its centre too, which comes out at −6.42 eV, so neither is given as a value.", "The highest energy at which Cs 5p holds most of the states is −7.55 eV, and the next band begins 1.40 eV above that.", "The rest of the states lies in shells that aren't named, such as most elements' outer s, or in no orbital, as between the atoms. At the conduction-band bottom it is so large that the named shells are a poor description. Most metals' empty p shells aren't projected on, so their neighbours' counts and shares take in part of that weight."]}, "run_times": {"this_property": ["Our DFT code, r²SCAN+rVV10 single point with density of states (16 atoms, 5×5×5 k-mesh, 11×11×11 k-mesh for the density of states): 49 s on 16 vCPUs (Intel Xeon)."]}}